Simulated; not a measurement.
{"reaction": "[Pd(OH)₆]²⁻ + 2 H⁺ + 2 e⁻ ⇌ [Pd(OH)₄]²⁻ + 2 H₂O", "what": "Reduction of Pd(IV) with only water's ligands, at a net charge of −2, to Pd(II), with a proton for each electron", "about": "An equilibrium in water at 25 °C and infinite dilution, of the sort that decides what wet etches, cleans and polishes dissolve and keep in solution. A complex here has one central atom, and is given in its lowest form found, with whatever number of bound waters that has. Ions and ligands are crossed to fill series, so many of these species would really precipitate, polymerise or react further, or form too slowly to be seen, and none of that is considered.", "series": ["Reduction of M(IV) with only water's ligands, at a net charge of −2, to M(II), with a proton for each electron", "Reduction of Pd(IV) with only water's ligands, at a net charge of q, to Pd(II), with a proton for each electron"], "method": {"solvent": "There are two models of the water, both inside a continuum. The fuller one gives each solute 12 explicit outer waters, beyond any that are bound to its centre. The other has no outer waters. The continuum has no hydrogen bonds, and hydrates small or highly charged ions too weakly, so without outer waters a reaction that neutralises charge is often too favourable by many powers of ten.", "structures": "The learned potential OrbMol-v2, with a cheap continuum and corrections from DFT, searched the number of bound waters, the donors, the protons' places, the shape and the conformation. The lowest forms were then relaxed in B3LYP-D4 by PySCF, in C-PCM water with SMD's radii, with def2-SVP on H to F, def2-TZVP on heavier atoms (less the main groups' f functions), and diffuse functions on N, chalcogens and halogens. They were ranked by their free energy in ωB97M-V, the main method, less 8 kJ/mol for each bound water, which is our estimate of its gain from outer waters. The lowest was given outer waters, as were any close second and any likely form with one or two more bound waters, which may last only among outer ones. The lowest of those was then taken, by that method and the potential's vibrations, or by DFT's own where those were in doubt. It's used in every method. The model with no outer waters uses the form from which that cluster was begun, which needn't be its own lowest. Except under its clusters, a species is described below as it is with no outer waters.", "outer_waters": "The learned potential searched about 250 arrangements of the outer waters on that form, and B3LYP-D4 relaxed the whole of the likeliest cluster in which the solute keeps its protons and ligands. Its vibrations are from one-sided differences of DFT's forces, less the potential's estimate of their anharmonic error. A solute X has the chemical potential of X(H₂O)₁₂, less that of (H₂O)₁₂ at a twelfth of the liquid's concentration. One minimum so stands for the liquid's many arrangements. Bound waters may come off as it relaxes, which leaves more than 12 outer ones, and those further ones are subtracted at water's own chemical potential. The solute's conformation isn't searched again among the waters, so it may keep an inner hydrogen bond that they would really open. A free ligand, or an ion with only water's ligands, usually has the mean of two or three independent searches. Any CCSD(T) value with outer waters is ωB97M-V's, plus what CCSD(T) changes in the reaction without them, in which each proton is for this counted as H₃O⁺ less H₂O. There is none if a species has another form among the waters.", "free_energies": "All methods share the terms for nuclear motion: a rigid rotor with B3LYP-D4's unscaled harmonic vibrations, from differences of its forces, with Grimme's free-rotor entropy for modes under about 100 cm⁻¹. Small imaginary wavenumbers, which waters' nearly free turns often give, count as real. The terms include the spin's multiplicity and the symmetry number, which for a complex and its clusters is that of its donors on the nearest ideal polyhedron, halved if it's chiral and its ligand isn't. A linear complex has the whole molecule's, if that is larger. Other forms, conformers and orbital degeneracy aren't counted. Solutes are at 1 mol/L, and water is the pure liquid.", "stand_ins": "So it searched again, with a closed-shell element standing in for the centre, for the forms and outer waters of [Pd(OH)₆]²⁻, and for the forms and outer waters of [Pd(OH)₄]²⁻. DFT relaxed both results with the real element, and the second was taken if it was clearly lower or a new form.", "energies": "Final energies are single points by PySCF, in the def2-TZVPD basis with density fitting, in SMD's continuum of water at 25 °C, with SMD18's radii for Br and I and at least 2 Å for each metal. Elements past Kr have def2's scalar-relativistic core potentials, and there is no other relativity, no spin–orbit coupling and no counterpoise correction. The second continuum is C-PCM, with 1.2 times the van der Waals radii (1.32 Å for H, and at least 2.4 Å for metals) and no surface tensions. The values in a vacuum are on the same structures. There most ions with two or more negative charges don't bind their last electrons, which only the basis holds in. CCSD(T) is a composite estimate of its basis limit in a vacuum, with ωB97M-V's solvation energy added: Hartree–Fock in quadruple zeta, MP2's correlation extrapolated from triple and quadruple zeta (both by PySCF), and Psi4's DLPNO-CCSD(T) less its local MP2 in triple zeta, with its normal cut-offs, but for a tight one on pairs and looser ones on triples. The bases are jun-cc-pV(n+d)Z for H, B to F and Al to Cl, cc-pwCVnZ for the d block, and aug-cc-pwCVnZ less its highest diffuse shell for the heavier p block, with core potentials from Cu on. The d block's outer cores and the heavier p block's d shells are correlated, and other cores are frozen. On 14 small reactions of ours, the local approximation was 0.014 eV (0.6% of their mean size) from canonical CCSD(T) on average, and at most 0.04 eV (3%), and bound every complex a little too weakly.", "water": "With outer waters, a water molecule's chemical potential is the step from (H₂O)₁₂ to (H₂O)₁₃, by the means of about 16 searches of each. Without them, it's that of one molecule in the continuum, at 55.34 mol/L.", "electrons": "The electron is at the standard hydrogen electrode, with H₂ gas at 1 bar calculated in the same method.", "properties": "Charges, spins and Wiberg's bond orders are of ωB97M-V's orbitals in SMD, in intrinsic atomic orbitals that are built on the free atoms' Hartree–Fock orbitals. The frontier levels are that calculation's too, where the lowest empty one is often a diffuse state, and the dipole is about the centre of mass.", "tests": "Of 464 species that were searched again with twice the starts, 13 came out over 14 kJ/mol lower with outer waters, which is 2.5 powers of ten in a constant, and 13 as much higher. The largest fall was 25 kJ/mol. Of 925 searches of outer waters on ions that had several, 1 ended over 25 kJ/mol above their middle one, or the lower of two. Such a stray is left out, but wouldn't be noticed in a complex with a ligand, which nearly always has only one. In 189 reactions with no outer waters, ωB97M-V/def2-QZVPPD was 2.9 kJ/mol from the main method on average (4.2% of their free energies' mean size). In 189 reactions with no outer waters, ωB97M-V by Psi4 was 0.9 kJ/mol from the main method on average (1.3% of their free energies' mean size).", "runs": "The runs below include those on rival forms, whose warnings needn't apply to the forms that are used."}, "results": [{"model": "with 12 outer waters", "equation": "[Pd(OH)₆]²⁻ + 2 H⁺ + 2 e⁻ ⇌ [Pd(OH)₄]²⁻ + 2 H₂O", "known_error": "Against 76 potentials that were measured, or follow from measured constants, ωB97M-V's values with 12 outer waters were 0.20 V off on average (34% of their mean size), with a mean error of +0.12. The other methods' average misses were: PBE0-D3(BJ) 0.19, r²SCAN-D4 0.31, CCSD(T) 0.08 (on 12). Between like-charged cases that differ only in the ion or the ligand, the 104 changes were off by 35% of their measured mean size, and 96% of the 83 of 0.2 V or more had the right sign. Within one oxidation state, the 46 changes were off by 14% of their measured mean size, and 100% of the 35 of 0.2 V or more had the right sign. The check of ωB97M-V, whose marks were 0.3 V, 50% and 85%, was passed. For the 2 with this case's charges, the mean error was −0.12. For the 47 with only water's ligands, the mean error was +0.14, with a standard deviation of 0.27. Too few have this ion to give an error for those.", "scatter": "Independent searches of one solute's outer waters scatter by about 6 kJ/mol, which here is a standard deviation of about 0.02 in the value.", "standard potential against the hydrogen electrode, in V": {"ωB97M-V": 1.38, "PBE0-D3(BJ)": 1.33, "r²SCAN-D4": 0.88, "CCSD(T)": 1.32}, "agreement": "The 4 methods agree in sign, and span 0.50, or 36% of ωB97M-V's value. They share the structures and the model of the water, whose errors aren't in that spread."}, {"model": "with no outer waters", "equation": "[Pd(OH)₆]²⁻ + 2 H⁺ + 2 e⁻ ⇌ [Pd(OH)₄]²⁻ + 2 H₂O", "known_error": "Against 76 potentials that were measured, or follow from measured constants, ωB97M-V's values with no outer waters were 0.47 V off on average (83% of their mean size), with a mean error of +0.43. The other methods' average misses were: PBE0-D3(BJ) 0.36, r²SCAN-D4 0.27, LC-ωPBE-D3(BJ) 0.44, CCSD(T) 0.29 (on 12). Between like-charged cases that differ only in the ion or the ligand, the 104 changes were off by 29% of their measured mean size, and 99% of the 83 of 0.2 V or more had the right sign. Within one oxidation state, the 46 changes were off by 18% of their measured mean size, and 100% of the 35 of 0.2 V or more had the right sign. The check of ωB97M-V, whose marks were 0.3 V, 50% and 85%, was missed. For the 2 with this case's charges, the mean error was −0.19. For the 47 with only water's ligands, the mean error was +0.43, with a standard deviation of 0.37. Too few have this ion to give an error for those.", "standard potential against the hydrogen electrode, in V": {"ωB97M-V": 1.42, "PBE0-D3(BJ)": 1.3, "r²SCAN-D4": 0.88, "LC-ωPBE-D3(BJ)": 1.47, "CCSD(T)": 1.36}, "agreement": "The 5 methods agree in sign, and span 0.59, or 42% of ωB97M-V's value. They share the structures and the model of the water, whose errors aren't in that spread.", "in_another_continuum": {"ωB97M-V in C-PCM": 1.37}}], "change_per_unit_of_pH_V": -0.059, "free_energy's_parts_kJ_per_mol, with H₂ as the reductant": {"ωB97M-V energy in a vacuum": -185.2, "ωB97M-V SMD solvation": -74.7, "B3LYP-D4 nuclear motion, with spin and symmetry": -13.6, "total with no outer waters": -273.5, "ωB97M-V change to the model with outer waters": 6.7, "total with 12 outer waters": -266.8}, "species": [{"species": "[Pd(OH)₆]²⁻", "spin": "singlet", "spins_tried": ["singlet"], "coordination_number": 6, "shape": "octahedral", "bonds_to_the_centre": [{"donor": "OH", "B3LYP-D4_lengths_Å": [2.009, 2.009, 2.009, 2.009, 2.009, 2.01], "ωB97M-V_bond_orders": [0.43, 0.43, 0.43, 0.43, 0.43, 0.43]}], "ωB97M-V_charges_e": {"Pd": 1.65, "OH, on average": -0.61}, "most_positive_proton": {"on": "O", "ωB97M-V_charge_e": 0.369, "B3LYP-D4_bond_length_Å": 0.97}, "ωB97M-V_levels_eV": {"highest filled": -9.741, "lowest empty": 0.262}, "ωB97M-V_dipole_D": 0.01, "ωB97M-V_SMD_solvation_energy_kJ_per_mol": -934.8, "CCSD_T1_diagnostic": 0.0223, "B3LYP-D4_zero_point_energy_kJ_per_mol": 204.8, "B3LYP-D4_symmetric_stretch_of_the_bonds_to_the_centre_cm⁻¹": 502, "symmetry_number": 24, "searched": {"relaxations by the learned potential": 528, "constitutions ranked by DFT": 8, "forms that DFT began to relax": 10}, "B3LYP-D4_harmonic_wavenumbers_cm⁻¹": "188 192 196 196 198 208 215 216 225 226 237 264 266 277 282 490 490 490 493 494 502 867 872 881 885 887 892 3766 3768 3768 3769 3770 3770", "B3LYP-D4_atoms_Å": "Pd 0.000 0.000 0.000; O 0.004 -1.837 -0.815; O 0.064 1.799 0.893; O 1.999 -0.143 0.147; O -1.991 0.102 -0.251; O 0.200 0.886 -1.792; O -0.277 -0.809 1.819; H -2.345 -0.193 0.602; H -0.228 -1.764 1.656; H 1.155 0.849 -1.962; H 2.251 0.649 0.648; H -0.916 -1.966 -1.095; H 0.089 2.423 0.150", "its_clusters_with_outer_waters": [{"hydrogen_bonds_given_to_the_outer_waters": 5, "hydrogen_bonds_taken_from_them": 11, "ωB97M-V_charge_on_them_e": -0.82, "B3LYP-D4_bonds_to_the_centre_Å": {"OH": [2.0, 2.006, 2.011, 2.013, 2.014, 2.016]}, "ωB97M-V_chemical_potential_less_that_with_no_outer_waters_kJ_per_mol": -41.3}, {"hydrogen_bonds_given_to_the_outer_waters": 6, "hydrogen_bonds_taken_from_them": 12, "ωB97M-V_charge_on_them_e": -0.86, "B3LYP-D4_bonds_to_the_centre_Å": {"OH": [2.007, 2.01, 2.011, 2.011, 2.012, 2.015]}, "ωB97M-V_chemical_potential_less_that_with_no_outer_waters_kJ_per_mol": -47.4}, {"hydrogen_bonds_given_to_the_outer_waters": 6, "hydrogen_bonds_taken_from_them": 11, "ωB97M-V_charge_on_them_e": -0.81, "B3LYP-D4_bonds_to_the_centre_Å": {"OH": [2.0, 2.008, 2.011, 2.013, 2.014, 2.02]}, "ωB97M-V_chemical_potential_less_that_with_no_outer_waters_kJ_per_mol": -42.9}], "the_first_cluster's_B3LYP-D4_atoms_Å": "Pd 0.000 0.000 0.000; O -0.471 -1.939 -0.288; O 0.506 1.899 0.370; O 1.932 -0.567 -0.004; O -1.939 0.529 -0.054; O 0.077 0.302 -1.982; O -0.108 -0.242 1.996; H -2.162 0.856 0.839; H -0.322 -1.178 2.135; H 0.889 -0.139 -2.298; H 2.437 0.215 0.288; H -1.426 -1.964 -0.492; H 0.311 2.398 -0.445; O 2.993 1.891 1.361; H 2.084 2.018 0.974; H 2.815 1.376 2.176; O 2.544 -1.268 -2.524; H 1.956 -2.050 -2.600; H 2.447 -1.016 -1.567; O 0.624 -3.299 -2.275; H 0.186 -2.744 -1.559; H -0.051 -3.409 -2.962; O -0.209 2.935 -2.378; H -1.186 2.901 -2.315; H 0.017 1.969 -2.339; O 2.739 -2.231 1.951; H 2.443 -1.662 1.187; H 2.668 -1.614 2.703; O -3.270 -1.535 -1.124; H -2.916 -0.747 -0.633; H -2.980 -1.342 -2.040; O 2.105 0.160 3.423; H 1.249 0.037 2.919; H 1.849 0.445 4.313; O -2.055 -0.409 -3.415; H -1.768 -0.725 -4.283; H -1.216 -0.201 -2.909; O -2.915 2.033 -2.071; H -2.817 1.365 -2.775; H -2.560 1.549 -1.277; O 0.367 -3.665 1.617; H 1.220 -3.234 1.857; H -0.013 -3.041 0.942; O -2.161 1.253 2.803; H -1.828 2.158 2.900; H -1.353 0.704 2.601; O 1.149 -5.399 -0.457; H 0.899 -4.878 0.340; H 0.992 -4.763 -1.188"}, {"species": "[Pd(OH)₄]²⁻", "spin": "singlet", "spins_tried": ["singlet"], "coordination_number": 4, "shape": "square planar", "bonds_to_the_centre": [{"donor": "OH", "B3LYP-D4_lengths_Å": [2.041, 2.041, 2.041, 2.041], "ωB97M-V_bond_orders": [0.38, 0.38, 0.38, 0.38]}], "ωB97M-V_charges_e": {"Pd": 0.9, "OH, on average": -0.73}, "most_positive_proton": {"on": "O", "ωB97M-V_charge_e": 0.361, "B3LYP-D4_bond_length_Å": 0.968}, "ωB97M-V_levels_eV": {"highest filled": -8.207, "lowest empty": 0.993}, "ωB97M-V_dipole_D": 0.05, "ωB97M-V_SMD_solvation_energy_kJ_per_mol": -947.9, "CCSD_T1_diagnostic": 0.0217, "B3LYP-D4_zero_point_energy_kJ_per_mol": 130.3, "B3LYP-D4_symmetric_stretch_of_the_bonds_to_the_centre_cm⁻¹": 468, "symmetry_number": 8, "searched": {"relaxations by the learned potential": 528, "constitutions ranked by DFT": 6, "forms that DFT began to relax": 13}, "B3LYP-D4_harmonic_wavenumbers_cm⁻¹": "137 155 176 188 192 197 205 208 209 432 452 455 468 755 776 800 811 3791 3792 3792 3794", "B3LYP-D4_atoms_Å": "Pd 0.000 0.000 0.000; O -2.008 -0.253 0.266; O 2.007 0.255 -0.268; O 0.203 0.456 1.980; O -0.204 -0.451 -1.980; H -2.191 -0.036 1.192; H -1.144 -0.629 -2.126; H 1.144 0.631 2.128; H 2.184 0.071 -1.202", "its_clusters_with_outer_waters": [{"hydrogen_bonds_given_to_the_outer_waters": 3, "hydrogen_bonds_taken_from_them": 8, "ωB97M-V_charge_on_them_e": -0.8, "B3LYP-D4_bonds_to_the_centre_Å": {"OH": [2.031, 2.037, 2.04, 2.043]}, "ωB97M-V_chemical_potential_less_that_with_no_outer_waters_kJ_per_mol": -54.7}, {"hydrogen_bonds_given_to_the_outer_waters": 2, "hydrogen_bonds_taken_from_them": 8, "ωB97M-V_charge_on_them_e": -0.82, "B3LYP-D4_bonds_to_the_centre_Å": {"OH": [2.035, 2.04, 2.043, 2.045]}, "ωB97M-V_chemical_potential_less_that_with_no_outer_waters_kJ_per_mol": -56.0}, {"hydrogen_bonds_given_to_the_outer_waters": 4, "hydrogen_bonds_taken_from_them": 8, "ωB97M-V_charge_on_them_e": -0.78, "B3LYP-D4_bonds_to_the_centre_Å": {"OH": [2.04, 2.04, 2.042, 2.042]}, "ωB97M-V_chemical_potential_less_that_with_no_outer_waters_kJ_per_mol": -54.9}], "the_first_cluster's_B3LYP-D4_atoms_Å": "Pd 0.000 0.000 0.000; O -1.928 -0.112 -0.647; O 1.943 0.156 0.602; O -0.590 1.049 1.652; O 0.600 -1.000 -1.663; H -2.514 0.051 0.114; H -0.077 -1.668 -1.866; H -0.038 0.739 2.389; H 2.456 -0.519 0.134; O 0.226 0.868 -3.520; H 0.343 0.154 -2.822; H -0.637 1.280 -3.287; O 1.751 -0.818 -5.226; H 2.320 -0.975 -4.441; H 1.080 -0.201 -4.869; O 2.641 2.519 -0.239; H 3.507 2.740 0.136; H 2.428 1.583 0.096; O 2.734 1.919 -2.949; H 2.712 2.193 -2.002; H 1.801 1.684 -3.165; O -3.167 0.681 1.939; H -2.168 0.819 1.922; H -3.304 -0.106 2.486; O -2.065 -2.423 -1.903; H -2.093 -1.546 -1.411; H -2.383 -2.218 -2.794; O 2.004 0.297 3.250; H 2.034 0.209 2.253; H 2.026 1.265 3.422; O -2.199 1.768 -2.470; H -2.983 1.546 -2.994; H -2.146 1.054 -1.757; O 0.527 3.451 1.361; H 1.264 3.256 0.740; H 0.054 2.570 1.444; O 3.075 -0.906 -2.684; H 3.135 0.072 -2.747; H 2.182 -1.041 -2.262; O 1.926 3.073 3.677; H 2.793 3.491 3.573; H 1.430 3.299 2.845; O 4.198 -0.882 4.355; H 4.967 -0.490 3.916; H 3.416 -0.435 3.937"}], "run_times": ["a search by a learned potential (OrbMol-v2, with a cheap continuum), with single points by B3LYP-D4 in C-PCM water in PySCF, 3 runs (3 to 13 atoms): 18 to 90 s each on 8 vCPUs (AMD EPYC).", "relaxation of the likeliest forms by B3LYP-D4 in C-PCM water, in PySCF, 2 runs (13 atoms): 116 to 164 s each on 8 vCPUs (AMD EPYC).", "a search by a learned potential (OrbMol-v2, with a cheap continuum), with single points and forces by B3LYP-D4 in C-PCM water in PySCF, 2 runs (9 to 13 atoms): 79 to 163 s each on 8 vCPUs (AMD EPYC).", "a search by a learned potential (OrbMol-v2, with a cheap continuum and a closed-shell stand-in for the centre), with single points by B3LYP-D4 in C-PCM water in PySCF, 2 runs (9 to 13 atoms): 41 to 108 s each on 8 vCPUs (AMD EPYC, Intel Xeon).", "a search by a learned potential (OrbMol-v2, with a cheap continuum and a closed-shell stand-in for the centre), with single points and forces by B3LYP-D4 in C-PCM water in PySCF, 2 runs (9 to 13 atoms): 120 to 122 s each on 8 vCPUs (AMD EPYC).", "relaxation of the likeliest forms by B3LYP-D4 in C-PCM water, in PySCF, 4 runs (3 to 9 atoms): 17 to 192 s each on 4 vCPUs (AMD EPYC).", "vibrations by B3LYP-D4 in C-PCM water, in PySCF, 3 runs (2 to 9 atoms): 5 to 145 s each on 4 vCPUs (AMD EPYC).", "def2-TZVPD single points in PySCF, in four functionals in SMD water, and in ωB97M-V also in C-PCM and a vacuum, 8 runs (2 to 13 atoms): 5 to 312 s each on 4 vCPUs (AMD EPYC).", "vibrations by B3LYP-D4 in C-PCM water, in PySCF (13 atoms): 117 s on 16 vCPUs (AMD EPYC).", "a search of outer waters by a learned potential (OrbMol-v2, with a cheap continuum), 6 runs (45 to 49 atoms): 506 to 1,018 s each on 32 vCPUs (AMD EPYC, Intel Xeon).", "relaxation with outer waters by B3LYP-D4 in C-PCM water, in PySCF, 12 runs (45 to 49 atoms): 533 to 1,278 s each on 16 vCPUs (AMD EPYC, Intel Xeon).", "a search of outer waters by a learned potential (OrbMol-v2, with a cheap continuum), with a closed-shell stand-in for the centre, 6 runs (45 to 49 atoms): 833 to 1,607 s each on 32 vCPUs (AMD EPYC).", "vibrations with outer waters by B3LYP-D4 in C-PCM water, in PySCF, 9 runs (45 to 49 atoms): 1,201 to 2,744 s each on 32 vCPUs (AMD EPYC, Intel Xeon).", "def2-TZVPD single points in PySCF, in three functionals in SMD water, 6 runs (45 to 49 atoms): 678 to 1,571 s each on 16 vCPUs (AMD EPYC).", "relaxation by B3LYP-D4 in C-PCM water, in PySCF (2 atoms): 17 s on 4 vCPUs (AMD EPYC)."]}